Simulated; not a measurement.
{"formula": "PbBOF3", "space_group": "P2_1/c", "property": "effective masses", "method": {"name": "r²SCAN+rVV10 without spin–orbit coupling or phonons, as the bare bands' conductivity masses, averaged over each edge's carriers at 300 K", "program": "The DFT code and BoltzTraP2 26.3.1", "known_error": "Without spin–orbit coupling, masses in compounds of Tl, Pb, Bi, Po or At can be far off, and in our tests on two lead chalcogenides were about four times the measured ones or more."}, "notes": ["A carrier's mass is the harmonic mean over directions.", "The distance to the next band is the least at one k-point, among the states within 0.1 eV of the edge.", "Spin–orbit coupling on its heavy atoms can change the masses markedly.", "Coordinates of k are in the reciprocal axes of the conventional cell.", "The remaining notes are on the crystal's structure and ground state.", "The gap of a halide in r²SCAN+rVV10 is typically 25 to 35% too narrow, by our tests.", "With spin–orbit coupling a gap in r²SCAN+rVV10 is usually too narrow, so it needn't be nearer the real one than the gap without."], "values": {"electron_mass_mₑ": 0.94, "electron_masses_by_direction_mₑ": {"at 16° from [101]": 0.75, "at 15° from [10−1]": 0.87, "along b": 1.4}, "electron_density_of_states_mass_mₑ": 0.95, "effective_density_of_conduction_states_at_300_K_per_cm3": 2.3e+19, "conduction_bottom_at": "Γ", "distance_to_the_next_conduction_band_eV": 0.11, "hole_mass_mₑ": 2.7, "hole_masses_by_direction_mₑ": {"at 12° from [101]": 1.7, "along b": 3.0, "at 13° from [10−1]": 5.6}, "hole_density_of_states_mass_mₑ": 4.4, "effective_density_of_valence_states_at_300_K_per_cm3": 2.3e+20, "valence_top_at": "near k = (0.33, 0, 0.25)", "distance_to_the_next_valence_band_eV": 0.0}, "structure": {"cell": {"a": 4.435, "b": 14.472, "c": 4.359, "beta": 91.77}, "sites": [["Pb", "4e", 0.2063, 0.0913, 0.2546], ["B", "4e", 0.2902, 0.708, 0.6833], ["O", "4e", 0.2045, 0.7151, 0.3661], ["F", "4e", 0.1688, 0.6222, 0.791], ["F", "4e", 0.2497, 0.5034, 0.2719], ["F", "4e", 0.3856, 0.1947, 0.7809]], "relaxed_in": "r²SCAN+rVV10", "starting_structure": "a guess, made by putting other elements into another crystal's structure, and relaxing or resizing it with learned potentials"}, "ground_state": {"method": "r²SCAN+rVV10", "program": "dft", "energy_above_hull_meV_per_atom": 0, "magnetic_order": "none"}, "run_times": {"this_property": ["r²SCAN+rVV10 single point with band energies, 6 runs (24 atoms, 32 k-points): from 13 s (bands at 75 k-points) to 25 s (bands at 252 k-points) on 16 vCPUs (Intel Xeon), summing to 1.9 min.", "r²SCAN+rVV10 single point with band energies (24 atoms, 32 k-points, bands at 1 k-point): 28 s on 4 vCPUs (Intel Xeon).", "BoltzTraP2, band interpolation and Boltzmann transport (24 atoms, 6 bands, 664 irreducible k-points): 43 s on 4 vCPUs (AMD EPYC).", "Together these used 35 vCPU-minutes."]}}